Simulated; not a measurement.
{"series": "Cu on Si's site in different crystals, at a charge of −1, as a scatterer of heat", "what_changes": "the host, in order of its own conductivity", "about": "These values are gathered from the members' own records, and the series may have further members that aren't given here. A pair of members is compared in the methods that have both. The methods disagree on it if two put it in opposite orders, each by more than any stated margin, and it's otherwise too close to tell if one is within that margin. Signs are counted likewise. A percentage is null where the mean size is within the margin. Agreement between methods doesn't show that they're right.", "quantities": [{"quantity": "the thermal resistivity that 1e20 defects per cm³ add at 300 K, in m K/kW", "methods_and_checks": ["Each value is from VASP's force constants in that method, our T-matrix for one defect, and phono3py's Boltzmann equation, with our own sum over the three lowest branches. HSE06 and PBEsol take part of their force constants from r²SCAN, so the three aren't independent. Scattering by free carriers is left out, and for dopants that give them the measured added resistivity is typically four times r²SCAN's. For other impurities r²SCAN's is typically off by a factor of 1.6, either way. Both missed our pass mark of 1.5. Defects nearly always lower the conductivity, so the tally of signs says little here."], "members": [{"member": "Si", "note": "It's rough in r²SCAN and HSE06, for a reason that its own record gives.", "r²SCAN": 12.5, "HSE06": 13.5}, {"member": "3C-SiC", "note": "It's rough in r²SCAN, for a reason that its own record gives.", "r²SCAN": 6.5}]}, {"quantity": "the fall in the conductivity, as a mean over directions, at 300 K with 1e20 defects per cm³, in per cent", "methods_and_checks": ["Each value is from VASP's force constants in that method, our T-matrix for one defect, and phono3py's Boltzmann equation, with our own sum over the three lowest branches. HSE06 and PBEsol take part of their force constants from r²SCAN, so the three aren't independent. Scattering by free carriers is left out, and for dopants that give them the measured added resistivity is typically four times r²SCAN's. For other impurities r²SCAN's is typically off by a factor of 1.6, either way. Both missed our pass mark of 1.5. Defects nearly always lower the conductivity, so the tally of signs says little here."], "members": [{"member": "Si", "note": "It's rough in r²SCAN and HSE06, for a reason that its own record gives.", "r²SCAN": 66.6, "HSE06": 69.3}, {"member": "3C-SiC", "note": "It's rough in r²SCAN, for a reason that its own record gives.", "r²SCAN": 75.6}]}, {"quantity": "the guest's mean stiffness against being moved alone, as a change in per cent from that of the atom that it replaces", "methods_and_checks": ["Each value is from VASP's force constants in that method, our T-matrix for one defect, and phono3py's Boltzmann equation, with our own sum over the three lowest branches. HSE06 and PBEsol take part of their force constants from r²SCAN, so the three aren't independent. Scattering by free carriers is left out, and for dopants that give them the measured added resistivity is typically four times r²SCAN's. For other impurities r²SCAN's is typically off by a factor of 1.6, either way. Both missed our pass mark of 1.5."], "members": [{"member": "Si", "note": "It's rough in r²SCAN and HSE06, for a reason that its own record gives.", "r²SCAN": -35.0, "HSE06": -41.0}, {"member": "3C-SiC", "note": "It's rough in r²SCAN, for a reason that its own record gives.", "r²SCAN": -62.0}]}]}